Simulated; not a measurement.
{"material": "amorphous SiO₂/largely crystalline HfO₂ with an oxide layer of 75% Tl and 25% Ti", "family": "dipole layers between amorphous silica and largely crystalline hafnia", "design": {"dopant": "Tl", "codopant": "Ti", "share": 25}, "added_cations_1e14_per_cm2": {"Ti": 1.81, "Tl": 5.44}, "method": "Learned potentials made this structure. NEP89 quenched the two films, and PET-MAD relaxed them, and then, with every mass set to 25 u, melted the middle of the stack at 5000 K, held it at 3200 K for 4.5 ps, cooled it to 1400 K in 9 ps and then to 100 K, and relaxed it. r²SCAN at 500 eV (PAW, Γ point, dipole correction) then relaxed it for up to 12 steps, towards 0.12 eV/Å. Atoms tagged 0 stayed where the potentials put them, and those tagged 2 moved as one body. The undoped stacks' and crystalline oxides' values were calculated beforehand in the DFT code, with the same PAW files. A threshold shift is the vacuum step of a blank, which is the same stack with a layer of HfO₂, less this stack's.", "check_against_measurements": "This method missed its check: for six elements, differences between mean shifts were 0.32 V off, where 0.25 was allowed and predicting no change gives 0.44. That supports a large change's direction, and not its size. The other quantities are unchecked. Measured with Ti alone, in other stacks: about +0.25 V for 1 nm of its oxide (Maeng et al., Applied Physics Letters 96, 082905, 2010). No measured shift was compared for Tl.", "limits": "There is no silicon channel, gate metal or fixed charge, and the layer was put at the interface by hand. The potentials have no explicit long-range electrostatics. PET-MAD's energies favour large dipoles more than r²SCAN's do, so it probably exaggerates differences between layers. The slab's free faces can set its gap. The melt's height is fixed by an assumed volume for each oxide, which the added thickness mostly repeats.", "note": "This is one small glass. Its step scatters from glass to glass by 0.6 to 1.2 V, depending on the layer, so only the mean of many is a prediction. A state's shares are as the DFT code divides it among the atoms, and another division would give other shares.", "zero_of_the_shifts": "The blank only adds HfO₂ to HfO₂, which should shift nothing, yet its vacuum step lies 0.26 ± 0.05 V from that of the stack with no layer, for an unknown cause. So the zero of these shifts is unsure by about that much, and those from the blank were mostly more negative than the measured ones.", "threshold_shift_of_all_cells_V": {"mean": -0.962, "standard_error": 0.072, "cells": 125, "mean_from_the_stack_with_no_layer": -0.69}, "r2SCAN": {"vacuum_step_hafnia_less_silica_eV": -2.749, "slab_gap_eV": 2.087, "highest_filled_state_shares": {"O": 0.96, "Si": 0.04, "Hf": 0.0, "Ti": 0.0, "Tl": 0.0}, "lowest_empty_state_shares": {"O": 0.21, "Si": 0.01, "Hf": 0.04, "Ti": 0.72, "Tl": 0.02}, "threshold_shift_V": 1.053, "largest_force_left_eV_per_angstrom": 0.669, "dopants": {"Ti": {"effective_coordination_number": 4.29, "oxygen_bond_angstrom": 1.874, "share_of_its_oxygens_on_Si": 0.11, "share_of_its_oxygens_on_Hf": 0.67}, "Tl": {"effective_coordination_number": 3.28, "oxygen_bond_angstrom": 2.579, "share_of_its_oxygens_on_Si": 0.59, "share_of_its_oxygens_on_Hf": 0.29}}, "Si_O_Si_bridges": 47, "oxygens_on_one_Si": 3, "O_O_bonds": 0}, "structure_from_the_learned_potentials": {"cell_angstrom": [10.5, 10.5, 29.0], "elements": "O O O O O Si Si O O O O O O O Si O O Si O O O Si Si Si Si O O Si O O O Si O Si O O O O O O O Si O O O Si O Si O O Si Si O O Si O Si O O Si Si O O O Si O Si O O Si O Si O O O O Hf Hf O Hf Hf O O O O O O O O Hf O O Hf Hf O Hf O Hf Hf O O O Hf O Hf Hf O Hf O Hf O O O O Hf O Hf Hf O Hf O Hf O Hf O O O O O O O O O O O O O O O Hf Hf Hf O O O Ti Tl Tl O O Ti Tl Tl Tl O O O Tl O", "tags": "000100001100000111100001011101001111100100100110101111101101001110011110211212212211111222212122211111211222112122121222111211122212112221212112111111111111111", "positions_angstrom": [[8.595, 2.858, 5.193], [7.49, 2.323, 7.504], [4.572, 2.184, 7.788], [5.227, 7.335, 12.455], [8.938, 7.068, 8.445], [7.246, 3.088, 6.095], [4.482, 1.883, 6.199], [7.182, 4.684, 6.377], [7.132, 3.753, 12.153], [4.94, 0.107, 9.288], [0.291, 10.341, 7.858], [3.583, 8.041, 5.742], [9.866, 8.601, 6.152], [5.073, 6.066, 6.306], [10.054, 2.414, 5.796], [8.98, 5.793, 10.578], [0.892, 4.939, 11.672], [4.898, 1.716, 9.288], [3.653, 2.16, 10.264], [5.875, 2.416, 5.515], [7.478, 7.368, 6.343], [3.532, 6.531, 6.346], [8.811, 2.454, 8.426], [3.759, 7.505, 13.171], [6.568, 6.095, 6.88], [8.556, 3.808, 9.223], [2.566, 9.906, 10.35], [3.667, 2.182, 11.879], [2.935, 6.519, 7.866], [3.135, 5.014, 10.18], [10.207, 0.818, 5.458], [3.209, 9.513, 6.329], [2.229, 7.848, 18.321], [10.094, 8.902, 11.644], [0.717, 9.886, 12.297], [2.751, 0.985, 12.49], [9.031, 1.137, 9.365], [2.65, 5.409, 5.532], [6.499, 6.269, 8.501], [6.223, 2.258, 10.033], [4.184, 0.282, 5.954], [2.167, 3.931, 6.073], [0.914, 5.935, 9.342], [8.343, 9.506, 7.97], [10.048, 2.59, 7.406], [5.804, 8.083, 11.098], [5.188, 1.998, 12.427], [9.527, 10.202, 8.868], [7.097, 7.298, 10.61], [0.786, 3.398, 5.37], [2.519, 4.952, 11.702], [2.28, 10.032, 11.928], [9.873, 9.29, 10.118], [4.579, 8.201, 10.034], [0.056, 6.005, 10.722], [2.064, 4.099, 7.707], [3.8, 9.476, 9.38], [3.081, 8.859, 12.658], [1.741, 9.798, 5.734], [7.879, 6.37, 9.486], [8.673, 8.107, 7.176], [3.147, 9.31, 7.932], [0.186, 7.398, 11.615], [6.953, 10.171, 14.146], [7.411, 10.143, 12.597], [3.262, 2.797, 5.668], [2.335, 5.307, 8.778], [6.268, 9.542, 11.613], [7.657, 1.168, 12.087], [6.636, 2.368, 11.607], [8.749, 9.187, 12.506], [0.245, 10.005, 6.268], [4.01, 2.623, 23.74], [2.273, 0.85, 18.144], [7.199, 7.865, 18.087], [1.569, 2.622, 23.8], [8.974, 0.838, 19.637], [2.718, 4.371, 23.375], [9.218, 7.871, 21.786], [1.125, 9.624, 18.431], [0.13, 6.121, 22.276], [9.259, 9.626, 23.736], [5.12, 6.229, 19.947], [2.586, 6.054, 19.889], [4.53, 8.61, 17.812], [5.12, 9.59, 20.137], [4.911, 4.13, 18.139], [9.258, 2.626, 23.739], [6.817, 2.623, 23.793], [2.717, 0.871, 23.374], [6.498, 0.874, 21.975], [7.816, 9.608, 19.851], [7.964, 4.373, 23.367], [3.621, 4.282, 19.738], [1.568, 9.62, 23.799], [0.131, 2.623, 22.27], [9.221, 0.88, 21.782], [1.054, 2.57, 18.234], [3.632, 0.893, 19.682], [10.259, 0.758, 18.065], [10.331, 4.422, 18.12], [5.018, 0.944, 18.183], [2.717, 7.87, 23.376], [5.092, 2.622, 20.169], [1.09, 6.092, 18.458], [5.38, 6.124, 22.266], [6.494, 4.374, 21.976], [7.965, 7.872, 23.368], [3.832, 3.926, 15.33], [6.358, 2.558, 18.566], [3.97, 0.874, 21.788], [10.373, 6.103, 20.127], [6.818, 6.124, 23.792], [4.011, 9.626, 23.746], [8.909, 7.848, 19.63], [3.969, 7.877, 21.789], [3.695, 7.93, 19.704], [7.967, 0.874, 23.366], [1.246, 0.872, 21.984], [0.133, 9.621, 22.269], [7.881, 6.085, 19.799], [8.981, 4.339, 19.634], [2.519, 2.618, 19.881], [5.38, 2.623, 22.267], [7.464, 4.273, 18.061], [3.928, 7.723, 14.761], [10.32, 2.581, 20.017], [1.244, 4.374, 21.989], [1.57, 6.121, 23.807], [4.013, 6.124, 23.743], [10.344, 9.621, 20.095], [6.818, 9.624, 23.794], [2.29, 6.278, 16.458], [2.553, 9.646, 19.968], [9.215, 4.379, 21.784], [3.966, 4.377, 21.786], [9.259, 6.122, 23.747], [7.812, 2.584, 19.938], [1.246, 7.868, 21.987], [6.272, 9.7, 18.49], [5.379, 9.624, 22.27], [6.345, 5.971, 18.349], [7.487, 0.864, 18.045], [6.496, 7.874, 21.977], [1.941, 9.293, 16.344], [3.742, 4.956, 16.671], [6.566, 1.818, 14.937], [0.924, 4.41, 14.785], [1.066, 2.429, 16.226], [2.367, 4.308, 18.014], [3.156, 8.003, 16.481], [6.868, 7.912, 15.158], [10.214, 0.584, 15.385], [6.241, 5.024, 13.746], [10.251, 7.817, 18.131], [3.037, 3.584, 12.399], [2.964, 6.166, 12.698], [3.241, 1.323, 15.65], [5.096, 6.239, 16.759]]}, "structure_after_r2SCAN": {"cell_angstrom": [10.5, 10.5, 29.0], "elements": "O O O O O Si Si O O O O O O O Si O O Si O O O Si Si Si Si O O Si O O O Si O Si O O O O O O O Si O O O Si O Si O O Si Si O O Si O Si O O Si Si O O O Si O Si O O Si O Si O O O O Hf Hf O Hf Hf O O O O O O O O Hf O O Hf Hf O Hf O Hf Hf O O O Hf O Hf Hf O Hf O Hf O O O O Hf O Hf Hf O Hf O Hf O Hf O O O O O O O O O O O O O O O Hf Hf Hf O O O Ti Tl Tl O O Ti Tl Tl Tl O O O Tl O", "tags": "000100001100000111100001011101001111100100100110101111101101001110011110211212212211111222212122211111211222112122121222111211122212112221212112111111111111111", "positions_angstrom": [[8.595, 2.858, 5.193], [7.49, 2.323, 7.504], [4.572, 2.184, 7.788], [5.288, 7.226, 12.314], [8.938, 7.068, 8.445], [7.246, 3.088, 6.095], [4.482, 1.883, 6.199], [7.182, 4.684, 6.377], [7.685, 3.456, 11.986], [5.058, 0.0, 9.192], [0.291, 10.341, 7.858], [3.583, 8.041, 5.742], [9.866, 8.601, 6.152], [5.073, 6.066, 6.306], [10.054, 2.414, 5.796], [9.174, 5.703, 10.64], [0.97, 4.831, 11.658], [4.973, 1.614, 9.237], [3.763, 1.956, 10.289], [5.875, 2.416, 5.515], [7.478, 7.368, 6.343], [3.532, 6.531, 6.346], [8.811, 2.454, 8.426], [3.929, 7.208, 13.174], [6.568, 6.095, 6.88], [8.461, 4.059, 8.976], [2.887, 9.584, 10.524], [3.86, 2.042, 11.897], [2.935, 6.519, 7.866], [3.16, 4.864, 10.121], [10.207, 0.818, 5.458], [3.209, 9.513, 6.329], [2.664, 6.034, 18.247], [10.297, 8.886, 11.622], [0.942, 9.827, 12.305], [3.098, 0.771, 12.588], [9.054, 1.18, 9.382], [2.65, 5.409, 5.532], [6.499, 6.269, 8.501], [6.319, 2.18, 9.94], [4.184, 0.282, 5.954], [2.167, 3.931, 6.073], [0.97, 5.964, 9.348], [8.343, 9.506, 7.97], [10.048, 2.59, 7.406], [5.942, 7.72, 10.886], [5.411, 2.075, 12.363], [9.527, 10.202, 8.868], [7.069, 6.598, 10.652], [0.786, 3.398, 5.37], [2.589, 4.774, 11.655], [2.548, 9.821, 12.078], [9.979, 9.35, 10.134], [4.775, 7.99, 9.782], [0.215, 5.984, 10.768], [2.064, 4.099, 7.707], [3.96, 9.324, 9.321], [3.193, 8.681, 13.065], [1.741, 9.798, 5.734], [8.037, 5.885, 9.343], [8.673, 8.107, 7.176], [3.147, 9.31, 7.932], [0.409, 7.393, 11.592], [6.888, 9.834, 13.864], [7.512, 9.848, 12.396], [3.262, 2.797, 5.668], [2.335, 5.307, 8.778], [6.61, 9.15, 11.249], [7.7, 0.878, 11.902], [6.845, 2.22, 11.486], [8.948, 9.046, 12.498], [0.245, 10.005, 6.268], [4.472, 0.782, 23.663], [2.732, -0.962, 18.102], [7.668, 6.027, 18.065], [2.03, 0.781, 23.724], [9.418, -0.981, 19.58], [3.179, 2.53, 23.298], [9.68, 6.03, 21.709], [1.565, 7.824, 18.394], [0.591, 4.28, 22.199], [9.72, 7.785, 23.66], [5.569, 4.38, 19.822], [3.028, 4.247, 19.841], [4.958, 6.759, 17.727], [5.584, 7.742, 20.046], [5.378, 2.31, 18.033], [9.72, 0.784, 23.662], [7.278, 0.782, 23.717], [3.178, -0.97, 23.297], [6.959, -0.967, 21.899], [8.263, 7.794, 19.779], [8.425, 2.532, 23.291], [4.101, 2.504, 19.635], [2.03, 7.778, 23.722], [0.593, 0.782, 22.194], [9.682, -0.962, 21.706], [1.521, 0.774, 18.169], [4.099, -0.921, 19.606], [10.72, -1.031, 18.034], [10.801, 2.598, 18.062], [5.482, -0.885, 18.118], [3.179, 6.029, 23.3], [5.555, 0.804, 20.096], [1.53, 4.293, 18.415], [5.841, 4.282, 22.189], [6.955, 2.533, 21.9], [8.426, 6.031, 23.292], [4.281, 2.146, 15.22], [6.824, 0.732, 18.504], [4.432, -0.967, 21.712], [10.835, 4.259, 20.062], [7.279, 4.283, 23.715], [4.472, 7.785, 23.669], [9.331, 6.016, 19.558], [4.43, 6.036, 21.712], [4.146, 6.115, 19.62], [8.428, -0.967, 23.289], [1.707, -0.969, 21.908], [0.594, 7.78, 22.193], [8.337, 4.23, 19.734], [9.443, 2.505, 19.564], [3.001, 0.842, 19.767], [5.841, 0.782, 22.19], [7.944, 2.426, 17.978], [4.3, 6.863, 14.722], [10.788, 0.759, 19.965], [1.705, 2.533, 21.912], [2.032, 4.28, 23.73], [4.475, 4.282, 23.666], [10.781, 7.788, 20.042], [7.28, 7.783, 23.717], [2.893, 4.606, 16.239], [3.017, 7.825, 19.908], [9.676, 2.538, 21.707], [4.428, 2.536, 21.71], [9.72, 4.281, 23.671], [8.266, 0.762, 19.89], [1.707, 6.026, 21.911], [6.749, 7.861, 18.386], [5.841, 7.783, 22.194], [6.836, 4.141, 18.23], [7.96, -0.943, 17.986], [6.957, 6.033, 21.9], [2.201, 7.54, 16.357], [4.239, 3.221, 16.54], [6.761, 1.858, 14.629], [1.424, 2.521, 14.63], [1.492, 0.623, 16.177], [2.842, 2.591, 17.893], [3.539, 6.363, 16.392], [6.878, 7.995, 15.137], [10.53, -1.156, 15.451], [7.676, 5.491, 12.94], [10.686, 5.973, 18.085], [3.076, 3.392, 12.36], [3.045, 6.018, 12.567], [3.726, -0.492, 15.604], [5.713, 4.335, 16.538]]}, "run_times": ["melt and quench of 2 cells with the learned potential PET-MAD, 64 runs (159 atoms): 1,997 to 5,311 s each on 4 vCPUs (AMD EPYC, Intel Xeon).", "r²SCAN relaxation, 125 runs (159 atoms): 112 to 1,273 s each on 16 vCPUs (AMD EPYC, Intel Xeon).", "HSE06 single point, 4 runs (159 atoms): 459 to 720 s each on 16 vCPUs (AMD EPYC)."]}